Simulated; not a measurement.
{"formula": "Ba7SnBi2O2", "space_group": "I4/mmm", "property": "dielectric response", "method": {"name": "r²SCAN perturbation theory for the field, and r²SCAN+rVV10 finite displacements for the vibrations, at 0 K", "program": "dft", "known_error": "In our tests against measurements, in r²SCAN, electronic permittivities were typically 5% off (81 crystals)."}, "notes": ["The remaining notes are on the crystal's structure and ground state.", "Without spin–orbit coupling, the gap in r²SCAN+rVV10 of a compound of Pb, Bi or Po can be far wider than the real one, as it is in PbTe and Bi₂Te₃."], "caution": "Some of these results are doubtful; see the notes after them.", "values": {"static_permittivity": null, "electronic_permittivity": null, "ionic_permittivity": null, "refractive_index": null, "principal_refractive_indices": null, "birefringence": null, "reflectance_below_the_gap": null, "electronic_polarisability_Å3_per_formula_unit": null, "static_permittivity_tensor": null, "electronic_permittivity_tensor": null, "born_charges_e": null, "infrared_active_frequencies_cm-1": null, "permittivity_that_each_adds": null, "other_optical_frequencies_cm-1": null, "highest_polar_longitudinal_frequency_cm-1": null}, "structure": {"cell": {"a": 5.357, "c": 29.175}, "sites": [["Ba", "2a", 0, 0, 0], ["Ba", "4e", 0, 0, 0.1987], ["Ba", "8g", 0, 0.5, 0.0937], ["Sn", "2b", 0, 0, 0.5], ["Bi", "4e", 0, 0, 0.3204], ["O", "4e", 0, 0, 0.0955]], "relaxed_in": "r²SCAN+rVV10", "starting_structure": "a calculated one from the Alexandria database"}, "ground_state": {"method": "r²SCAN+rVV10", "program": "dft", "energy_above_hull_meV_per_atom": 6, "magnetic_order": "none"}, "notes_on_the_results": {"notes": ["Those differ slightly, which adds to the error of any difference between the runs, and can by itself fail a check.", "The numbers that follow are only as calculated, and are too unsure to count as results. In r²SCAN+rVV10 the gap is only 0.05 eV, under our limit of 0.1 eV, below which the response to a field may not be converged.", "Electronic permittivity ε∞, with the ions held: 21.20 in the plane of a and b and 10.82 along c, with a mean of 17.74. Well below the gap and above the vibrations, the mean gives a refractive index of 4.212, and the birefringence is 1.315, with the lower index for a field along c. The least direct gap is only 0.09 eV in r²SCAN+rVV10, whose gaps are usually too narrow, and spin–orbit coupling is left out, so the electronic permittivity and the figures that follow from it may be far off.", "Born charges in e, as means over directions: Ba1 +2.92 (principal values +1.76, +3.50 and +3.50), Ba2 +2.90, Ba3 +2.63 (principal values +2.18, +2.61 and +3.09), Sn −5.04 (principal values −5.84, −5.84 and −3.44), Bi −3.96, O −3.13 (principal values −3.34, −3.34 and −2.71).", "Static permittivity, with the ions free and the cell held: 47.2 in the plane of a and b and 63.9 along c, with a mean of 52.8. Of the 35.1 that the ions add to the mean permittivity, 13.8 comes from the vibration at 40 cm⁻¹ (kinetic energy 64% Ba and 29% O), 9.51 from that at 64 cm⁻¹ (51% Ba, 37% Bi and 12% Sn) and 3.04 from that at 196 cm⁻¹ (96% O). The polar vibrations' mean frequency, weighted by what each adds and taken over inverse squares, is 52 cm⁻¹.", "Optical vibrations at Γ, without the longitudinal shift, run from 31 to 219 cm⁻¹, and number 33. The lowest optical vibration's kinetic energy is 54% Ba and 45% Bi, and the highest one's 90% O. With the field that a long polar wave brings, the polar vibrations reach 218 cm⁻¹ at most, so the highest frequency is still the 219 of one that isn't polar.", "Spin–orbit coupling closes the gap in r²SCAN+rVV10, so these values, which leave it out, may be far off."]}, "run_times": {"this_property": ["r²SCAN+rVV10 finite-difference Γ-point phonons with their ground state, 2 runs (12 atoms): 1.8 min (100 k-points) and 6.3 min (400 k-points) on 16 vCPUs (Intel Xeon).", "r²SCAN DFPT permittivity and Born charges with their ground state (12 atoms, 100 k-points, 320-point k-mesh for the field's response in a reduced basis): 9.8 min on 16 vCPUs (Intel Xeon).", "r²SCAN DFPT permittivity and Born charges with their ground state (12 atoms, 400 k-points, 1,600-point k-mesh for the density and further k-points of its own for the field's response): 8.2 min on 16 vCPUs (Intel Xeon).", "Together these used 7.0 vCPU-hours."]}}